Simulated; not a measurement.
{"formula": "Tl2BaI4", "space_group": "Cmmm", "property": "band gap", "method": {"name": "HSE06, without phonons or spin–orbit coupling, but for the values that name the coupling", "program": "dft", "known_error": "In our tests on ten halides of Tl or Pb, HSE06 without spin–orbit coupling missed the measured gap by 0.3 eV on average, either way."}, "notes": ["The change that spin–orbit coupling makes to the gap is from HSE06 made self-consistent with it.", "In our tests on five halides of Tl or Pb, HSE06's gap with the coupling was 0.4 to 1.0 eV narrower than the measured one.", "Coordinates of k are in the reciprocal axes of the conventional cell."], "structure": {"cell": {"a": 9.439, "b": 13.87, "c": 5.076}, "sites": [["Tl", "4e", 0.25, 0.25, 0], ["Ba", "2c", 0.5, 0, 0.5], ["I", "4g", 0.2521, 0, 0], ["I", "4j", 0, 0.2518, 0.5]], "relaxed_in": "r²SCAN+rVV10", "starting_structure": "a calculated one, made by putting other elements into a structure from the Materials Project or the Crystallography Open Database and relaxing it with the learned potential PET-OMat"}, "values": {"band_gap_eV": 2.62, "gap_type": "indirect", "valence_top_at": "zone-boundary point k = (0, 1, 0.5)", "conduction_bottom_at": "Γ", "least_direct_gap_eV": 2.8, "least_direct_gap_at": "Γ", "band_gap_with_spin_orbit_eV": 2.17, "least_direct_gap_with_spin_orbit_eV": 2.36}, "ground_state": {"method": "r²SCAN+rVV10", "program": "dft", "energy_above_hull_meV_per_atom": 65, "band_gap_eV": 2.31, "band_gap_with_spin_orbit_eV": 1.88, "magnetic_order": "none"}, "run_times": {"this_property": ["HSE06 single point with band energies, 2 runs (7 atoms): 14 s (12 k-points, bands at 1 k-point) and 27 s (45 k-points, bands at 5 k-points) on 16 vCPUs (Intel Xeon).", "HSE06+SOC single point with band energies (7 atoms, 12 k-points, bands at 1 k-point): 69 s on 16 vCPUs (Intel Xeon).", "Together these used 29 vCPU-minutes."]}}